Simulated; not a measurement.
{"formula": "MgMnRu4Ga2", "space_group": "P4/mmm", "property": "magnetic ground state among collinear orders", "method": {"name": "r²SCAN", "program": "dft", "known_error": "On metals of V to Ni other than oxides and halides in our tests, it told rightly whether a magnet has a net moment or is an antiferromagnet in 82 of 96, made strong magnets' net moments 14% too large on average, and gave moments to 13 of 22 that have no magnetic order. Its competing phases and elements may have used any of our builds. Put on one zero, their energies agreed within 0.13 meV per atom in nine of ten, but about one magnetic run in fifty ended in another state."}, "notes": ["The moments are spins alone, and a site's is that within a sphere whose radius is about 0.4 of its atom's shortest bond.", "Plain r²SCAN's moments in the antiferromagnetic metals that we tested were about right where the measured ones are large, but 1 to 2 μB too high where those are about 2 μB or less. Plain r²SCAN also gives moments, small or large, to many metals that have no magnetic order."], "caution": "Some of these results are doubtful; see the notes after them.", "values": {"magnetic_order": "antiferromagnetic", "kind_of_order_is_decided_in_this_method": true, "net_moment_μB_per_formula_unit": 0.0, "site_moments_μB": {"Mn": [3.06, -3.06], "Ru": [0.34, -0.34, 0.0]}, "list_of_orders": [{"order": "the ground state's order (spins opposed in half of the Mn–Mn pairs at 4.24 Å, all at 6.00 Å and none at 6.08 Å)", "energy_meV_per_magnetic_atom": -2.7}, {"order": "spins opposed in half of the Mn–Mn pairs at 4.24 Å, half at 6.00 Å and half at 6.08 Å", "energy_meV_per_magnetic_atom": -2.0}, {"order": "parallel spins", "energy_meV_per_magnetic_atom": 0}, {"order": "spins opposed in none of the Mn–Mn pairs at 4.24 Å, none at 6.00 Å and all at 6.08 Å", "energy_meV_per_magnetic_atom": 1.1}, {"order": "spins opposed in all of the Mn–Mn pairs at 4.24 Å, none at 6.00 Å and none at 6.08 Å", "energy_meV_per_magnetic_atom": 12.7}]}, "structure": {"cell": {"a": 4.245, "c": 6.053}, "sites": [["Mg", "1a", 0, 0, 0], ["Mn", "1d", 0.5, 0.5, 0.5], ["Ru", "4i", 0, 0.5, 0.2593], ["Ga", "1b", 0, 0, 0.5], ["Ga", "1c", 0.5, 0.5, 0]], "relaxed_in": "r²SCAN", "starting_structure": "a calculated one from the Open Quantum Materials Database"}, "ground_state": {"method": "r²SCAN", "program": "dft", "energy_above_hull_meV_per_atom": 59}, "notes_on_the_results": {"notes": ["By their coarse meshes of k-points, the list's energies can be several meV off.", "Spins are opposed in half of the Mn–Mn pairs at 4.24 Å and in all at 6.00 Å. The spins form alternating (100) layers, 4.2 Å apart.", "This is the lowest state found from eight collinear starts. The list's distances and energies, per Mn, are from rougher runs with fewer k-points, on the structure relaxed from parallel spins. With the two compared states relaxed and with the full k-points, this state lies 11.8 meV per Mn below parallel spins. The list leaves out further states, from +13.6 up.", "By our own fit to the orders' energies, the couplings compete. So a non-collinear order, which this search leaves out, is likely to be lower."]}}